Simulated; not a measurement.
{"formula": "SrSO4", "space_group": "P6_422", "property": "lattice thermal conductivity", "of": {"temperature_K": 300}, "method": {"name": "the phonons' Boltzmann equation with three-phonon, four-phonon and isotope scattering, and wave-like tunnelling between branches, on forces from r²SCAN", "program": "The DFT code, and phono3py 4.13, with our own scripts for the force constants, the four-phonon rates and the isotopes' scattering", "known_error": "In our test of r²SCAN near 300 K on 44 crystals that are bonded in three dimensions, it lay typically 13% above single crystals' measured values and 50% above polycrystals', and one in ten was off by a factor of 2. Our first tests had four-phonon rates from the quartic constants alone. With this record's method, on r²SCAN's or r²SCAN+rVV10's forces from the DFT code, 68 crystals' conductivities near 300 K lay a median of 12% above their measured values, and missed them by a factor of 1.3 on average. Most of those have no molecular ion."}, "notes": ["The crystal is taken as perfectly ordered, and any mixing of its elements on one kind of site, as in a solid solution, would usually lower the conductivity, and greatly if their masses differ widely.", "The conductivity is a mean over directions, for the perfect lattice as it is at 0 K, whether or not that survives to this temperature.", "The force constants were fitted to the forces in 78 randomly displaced supercells, with Born charges found by perturbation theory with r²SCAN.", "The strongest bonds set the cubic forces' share, which says little of a loosely held atom.", "The carriers' medians are weighted by the heat that each mode carries, and that of the free path needn't be the product of the other two. These medians follow whichever modes still carry the heat, so more scattering can raise them.", "The carriers' speed along a direction is only its part that way, and the figures that name no direction are of the mean.", "Branches are counted from the lowest at each wavevector.", "The phonons' mesh has 441 wavevectors, and a listed mode's share of the heat is that of all its equivalent wavevectors together. The modes nearest Γ also stand for the longer waves that the mesh misses, so their shares, and those of the lowest frequencies, depend on the mesh.", "Tunnelling between branches is in the conductivity, and is left out of the shares of the heat and of the medians.", "Wavevectors q are in the reciprocal axes of the conventional cell.", "The remaining notes are on the crystal's structure and ground state.", "The gap in r²SCAN is typically 20 to 30% too narrow, by our tests."], "caution": "Some of these results are doubtful; see the notes after them.", "values": {"conductivity_W_per_m_K": 3.0, "conductivity_by_axis_W_per_m_K": {"a": 2.2, "b": 2.2, "c": 4.7}, "isotopically_pure_conductivity_W_per_m_K": 3.1, "conductivity_in_100_nm_grains_W_per_m_K": 2.3, "conductivity_by_axis_within_one_100_nm_grain_W_per_m_K": {"a": 1.7, "b": 1.7, "c": 3.6}, "frequency_below_which_heat_is_carried_in_100_nm_grains_cm-1": {"50%": 62, "90%": 149}, "percent_of_heat_by_the_lowest_three_branches_in_100_nm_grains": 54, "lattice_thermal_diffusivity_mm2_per_s": 1.8, "isochoric_heat_capacity_MJ_per_m3_K": 1.65, "heat_carriers": {"median_free_path_nm": null, "median_speed_km_per_s": 2.6, "median_lifetime_ps": null, "percent_of_heat_capacity_that_carries_half_the_heat": null}, "heat_carriers_along_the_best_direction": {"median_speed_km_per_s": 2.3, "median_lifetime_ps": null, "percent_of_heat_capacity_that_carries_half_the_heat": null}, "heat_carriers_along_the_worst_direction": {"median_speed_km_per_s": 2.2, "median_lifetime_ps": null, "percent_of_heat_capacity_that_carries_half_the_heat": null}, "frequency_below_which_heat_is_carried_cm-1": {"50%": 50, "90%": 139}, "percent_of_heat_by_frequency_cm-1": {"0 to 20": 14, "20 to 40": 12, "40 to 60": 32, "60 to 80": 14, "80 to 100": 7, "100 to 120": 7, "120 to 140": 4, "140 to 160": 4, "160 to 180": 2, "over 180": 4}, "percent_of_heat_by_branch": {"1": 23, "2": 28, "3": 10, "4": 14, "5": 1, "6": 3, "7 to 54": 21}, "modes_that_carry_the_most_heat": [{"branch": 2, "at": "q = (1/7, 0, 0)", "equivalent_wavevectors": 6, "frequency_cm-1": 20, "speed_km_per_s": 2.6, "lifetime_ps": null, "percent_of_heat": null}, {"branch": 4, "at": "q = (1/7, 0, 1/9)", "equivalent_wavevectors": 12, "frequency_cm-1": 50, "speed_km_per_s": 5.0, "lifetime_ps": null, "percent_of_heat": null}, {"branch": 2, "at": "q = (0, 0, 1/9)", "equivalent_wavevectors": 2, "frequency_cm-1": 16, "speed_km_per_s": 2.7, "lifetime_ps": null, "percent_of_heat": null}, {"branch": 3, "at": "q = (1/7, 0, 0)", "equivalent_wavevectors": 6, "frequency_cm-1": 41, "speed_km_per_s": 5.2, "lifetime_ps": null, "percent_of_heat": null}, {"branch": 1, "at": "q = (0, 0, 1/9)", "equivalent_wavevectors": 2, "frequency_cm-1": 15, "speed_km_per_s": 2.6, "lifetime_ps": null, "percent_of_heat": null}, {"branch": 2, "at": "q = (1/7, 0, 1/9)", "equivalent_wavevectors": 12, "frequency_cm-1": 35, "speed_km_per_s": 3.6, "lifetime_ps": null, "percent_of_heat": null}, {"branch": 1, "at": "q = (2/7, 1/7, 1/9)", "equivalent_wavevectors": 24, "frequency_cm-1": 42, "speed_km_per_s": 3.5, "lifetime_ps": null, "percent_of_heat": null}, {"branch": 4, "at": "q = (1/7, 0, 2/9)", "equivalent_wavevectors": 12, "frequency_cm-1": 78, "speed_km_per_s": 5.3, "lifetime_ps": null, "percent_of_heat": null}], "heat_capacity_weighted_anharmonic_linewidth_percent_of_frequency": 1.9, "cubic_forces_at_classical_thermal_displacements_percent_of_harmonic": 13, "four_phonon_percent_of_heat_carrying_phonons_scattering": 9, "tunnelling_percent_of_conductivity": 9}, "measured": ["Measured on SrSO4 (celestite, Pnma): thermal conductivity 1.88 W/(m K) (single crystal, 273 K, crystal orientation unknown)."], "structure": {"cell": {"a": 7.32, "c": 6.513}, "sites": [["Sr", "3c", 0.5, 0, 0], ["S", "3d", 0.5, 0, 0.5], ["O", "12k", 0.1317, 0.4503, 0.6977]], "relaxed_in": "r²SCAN", "starting_structure": "a guess, made by putting other elements into another crystal's structure, and relaxing or resizing it with learned potentials"}, "ground_state": {"method": "r²SCAN", "program": "dft", "energy_above_hull_meV_per_atom": 21, "magnetic_order": "none"}, "notes_on_the_results": {"notes": ["The isotopes' scattering is by Tamura's formula, with each atom's density of modes from our own sum over 18,518 wavevectors, in place of phono3py's widths.", "The four-phonon rates are our own sum of the golden rule. Beside the quartic constants, their amplitude has the cubic ones in second order, which cancel much of the quartic term where stiff bonds swing.", "Resonances, which the three-phonon rates already count, are subtracted from the four-phonon ones, and a rate that then falls below zero is set to zero.", "The values along a and b are rough, since in the relaxation-time approximation they change by 23% between a coarser mesh of phonons and this one.", "In a piezoelectric crystal single modes' lifetimes are sensitive to the dynamical quadrupoles, which are left out. So the listed modes have no lifetimes or shares of the heat, and only the speed is given for the carriers.", "The conductivity would be 11% higher without four-phonon scattering, and 1% lower in the relaxation-time approximation.", "Our own correction for the longest sound waves, which phono3py's mesh samples poorly, gives 10% of the conductivity.", "The grains' walls are taken to scatter every phonon. The conductivity in grains includes 0.28 W/(m K) of tunnelling, which was calculated again with the walls' scattering added to the modes' widths. The values by axis within one grain include tunnelling.", "Tunnelling isn't calculated again for the mean values without four-phonon scattering and with one isotope of each element, but is held at 0.28 W/(m K).", "By the fitted force constants, the lowest optical mode at Γ is 31 cm⁻¹, moving the atoms mostly perpendicular to c, with 44% of its kinetic energy on O, 34% on Sr and 23% on S; and the lowest mode of the waves that double the cell, at M, is 21 cm⁻¹, moving the atoms mostly perpendicular to c, with 45% of its kinetic energy on Sr, 37% on O and 18% on S. Under 40 cm⁻¹ the fit can be off by tens of cm⁻¹, and can hide a weak instability. A mode can be low because its atoms are heavy, so these shares needn't show which atom is held most loosely.", "A separate calculation of its harmonic spectrum, by frozen waves, found no imaginary mode at its own wavevectors.", "The remaining notes are on the crystal's structure and ground state.", "The crystal lies 21 meV per atom above another structure of this formula, one built by analogy with a form of SrSeO₄, in space group P2_1/c.", "Another structure of this formula, a measured one (COD 9004483) in space group Pnma, lies 19 meV per atom below the crystal."]}, "run_times": {"this_property": ["Drawing of randomly displaced supercells: 3 s on 4 vCPUs (AMD EPYC).", "r²SCAN single point, 64 runs: from 5 s (72 atoms, 4 k-points) to 31 s (90 atoms, 2×2×2 k-mesh) on 16 vCPUs, summing to 11 min.", "r²SCAN single point, 18 runs: from 6 s (54 atoms, 2 k-points) to 20 s (54 atoms, 4 k-points) on 4 vCPUs, summing to 4.3 min.", "r²SCAN DFPT permittivity and Born charges with their ground state (18 atoms, 4×4×4 k-mesh, further k-points of its own for the field's response): 13 s on 16 vCPUs (Intel Xeon).", "phono3py and our own script, phonon Boltzmann transport with three-phonon scattering and randomly sampled four-phonon processes, after a fit of force constants to given forces (18 atoms, 441 three-phonon q-points): 8.4 min on 16 vCPUs (Intel Xeon).", "Together these used 5.5 vCPU-hours."]}}